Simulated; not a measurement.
{"material": "amorphous Si₂₀Ge₁₄Se₅₀S₁₆", "nominal_atomic_percent": {"Ge": 14.0, "S": 16.0, "Se": 50.0, "Si": 20.0}, "how_its_cells_were_made": "A learned potential (a NEP) cooled 6 melts of about 100 atoms (starting temperature 1200 K) at 0.7 K/ps, under 0.3 GPa, and another, PET-MAD, annealed them. VASP, in r²SCAN+rVV10 without spin, then relaxed each glass's atoms and volume at 0 K. The melts were cooled under a load, which was chosen to bring six trial glasses near their measured densities. So fast a quench leaves more disorder than a real glass has, and the composition may really crystallise or unmix.", "cell": "Number 2 of 6. One cell's values scatter about the glass's.", "atoms_in_the_cell": {"Ge": 14, "S": 16, "Se": 50, "Si": 20}, "structure": {"method": "A learned potential's quench, last relaxed in r²SCAN+rVV10 by our DFT code.", "cubic_cell_side_angstrom": 14.417, "positions_angstrom": {"Ge": [[9.01, 9.96, 8.96], [11.8, 3.83, 4.01], [2.64, 5.57, 8.0], [3.5, 11.7, 7.66], [4.0, 10.15, 4.44], [0.33, 4.71, 5.23], [6.02, 4.52, 8.09], [8.31, 7.58, 9.62], [5.0, 6.95, 10.49], [7.32, 3.33, 3.11], [6.08, 12.14, 9.92], [11.78, 8.36, 10.34], [3.08, 13.13, 11.09], [13.33, 4.96, 9.57]], "S": [[5.77, 3.29, 1.53], [5.37, 10.72, 8.34], [3.96, 3.77, 7.77], [3.88, 7.36, 8.57], [14.18, 0.44, 0.52], [8.41, 10.27, 6.7], [1.57, 13.19, 12.76], [8.6, 12.49, 3.17], [14.29, 10.65, 0.24], [7.06, 2.55, 8.26], [6.0, 11.08, 4.84], [12.42, 11.89, 2.8], [5.8, 14.07, 2.97], [12.71, 4.83, 5.94], [7.71, 1.14, 13.68], [1.18, 14.4, 3.59]], "Se": [[8.14, 0.05, 5.99], [14.2, 14.22, 6.95], [10.18, 6.99, 6.09], [8.84, 9.13, 3.31], [12.34, 2.98, 8.62], [2.93, 8.76, 0.4], [0.21, 12.06, 6.07], [4.91, 11.9, 11.95], [6.48, 5.09, 10.3], [6.51, 8.64, 11.02], [12.46, 1.47, 4.02], [1.73, 6.47, 5.99], [8.42, 12.07, 10.02], [1.44, 2.72, 5.69], [12.62, 4.51, 11.81], [11.31, 12.94, 13.79], [2.75, 5.03, 0.74], [9.49, 3.62, 6.08], [4.65, 8.05, 3.58], [11.79, 10.12, 5.7], [14.4, 4.76, 2.8], [9.7, 2.08, 10.96], [13.63, 9.21, 11.62], [11.02, 9.6, 0.14], [9.99, 7.53, 11.55], [6.53, 6.22, 6.51], [3.19, 1.22, 0.77], [12.78, 7.04, 8.61], [3.15, 6.52, 11.9], [2.59, 11.46, 3.05], [11.28, 6.5, 2.27], [8.97, 1.68, 2.73], [1.57, 2.55, 12.41], [5.36, 14.2, 8.92], [5.99, 7.12, 0.27], [5.89, 2.8, 4.9], [14.08, 6.95, 14.38], [3.9, 0.82, 10.44], [8.1, 5.56, 3.22], [6.01, 10.84, 1.09], [2.76, 9.77, 6.4], [1.87, 11.99, 9.37], [3.62, 13.55, 6.15], [5.09, 3.45, 12.65], [14.39, 8.57, 3.44], [8.56, 4.41, 13.8], [11.34, 2.24, 14.39], [11.38, 10.35, 9.12], [1.25, 4.47, 9.56], [13.13, 0.68, 11.37]], "Si": [[3.22, 3.14, 13.92], [7.62, 2.24, 6.25], [1.53, 0.68, 13.71], [12.4, 11.49, 0.72], [4.95, 8.8, 1.45], [8.48, 5.6, 5.49], [14.41, 1.05, 5.04], [13.55, 6.82, 2.22], [9.39, 2.37, 13.18], [9.71, 9.15, 5.51], [1.95, 12.83, 4.78], [10.86, 8.7, 2.38], [12.48, 9.86, 3.57], [13.28, 8.98, 13.81], [3.8, 6.77, 14.06], [11.93, 2.58, 10.82], [6.49, 12.02, 3.02], [12.55, 0.47, 13.57], [7.8, 14.38, 3.71], [6.78, 3.03, 14.12]]}}, "density": {"method": "The volume that VASP's r²SCAN+rVV10 gave after the learned potential's quench.", "known_error": "It was about 4% under the measured density in 32 chalcogenide glasses and films.", "g_per_cm3": 3.35}, "thermal_conductivity": {"method": "Calculated by the harmonic theory of Allen and Feldman, in r²SCAN+rVV10 without spin, by our plane-wave PAW DFT code. That relaxed the cell's atoms again at its volume, to 0.003 eV/Å, and found its force constants by perturbation theory, at 300 eV and Γ. They were interpolated to 4×4×4 wavevectors, with the long-ranged forces of the Born charges. A mode's diffusivity sums its couplings to the others by the heat flux, and we gave that sum's delta function a Gaussian's standard deviation of 0.54 meV, which is four spacings of the lower half of the modes. The modes have Bose–Einstein statistics, and the structure is frozen at every temperature. Anharmonicity, the long free paths of sound waves, any electrons' heat and a film's interfaces are left out.", "known_error": "It usually reads low, and it failed its check on changes. For about 35 chalcogenide glasses and films at room temperature, it gave a median of about 0.75 of the measured value, and 0.6 to 1.15 for eight in ten. Most bulk selenides read about 0.7, as did Ge₂Sb₂Te₅, the best-measured film, while one laboratory's films and two Te-rich glasses mostly read high. It followed the changes among bulk Ge–Ga–Se glasses, but among like tellurides it did worse than assuming none. Other temperatures are unchecked, and many such glasses soften or crystallise below 600 K.", "at_300_k_w_per_m_k": 0.16, "along_x_y_and_z_at_300_k_w_per_m_k": [0.157, 0.173, 0.15], "by_temperature_w_per_m_k": {"100 K": 0.135, "150 K": 0.147, "200 K": 0.154, "250 K": 0.158, "300 K": 0.16, "400 K": 0.163, "500 K": 0.164, "600 K": 0.165}}, "dielectric_response": {"method": "Perturbation theory in r²SCAN+rVV10 by our DFT code, on one shifted k-point, with the ions' part from the harmonic modes at Γ. One soft mode can dominate that part in a cell.", "known_error": "These weren't checked against measurements, and defect levels in a quenched cell's gap can inflate them. In 99 chalcogenide cells the electronic constant was a median 6% above that of a method in VASP, and the static one 9%.", "electronic_dielectric_constant": 5.0, "static_dielectric_constant": 7.41, "mean_born_charges_e": {"Ge": 2.34, "S": -1.43, "Se": -1.14, "Si": 2.35}}, "run_times": ["r²SCAN+rVV10 relaxation, perturbation theory with a field and Allen–Feldman sums in our DFT code (100 atoms): 865 s on 16 vCPUs (AMD EPYC)."]}